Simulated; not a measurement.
{"formula": "Ag2Cr2TiS6", "space_group": "P-31m", "property": "relaxed structure and formation energy", "method": {"name": "r²SCAN", "program": "dft", "known_error": "On compounds other than oxides and halides in our tests, it missed measured formation enthalpies by 0.06 eV per atom and volumes by 1.6% on average. Its competing phases and elements may have used any of our builds. Put on one zero, their energies agreed within 0.13 meV per atom in nine of ten, but about one magnetic run in fifty ended in another state."}, "notes": ["The hull is built from a list of measured and predicted phases of these elements, in the same method. Most of those were relaxed by a learned potential and then loosely by DFT, which in a few left the potential's cell as it was.", "In our tests the cohesive energies of 22 transition metals missed by 0.4 eV per atom on average, and a compound carries its elements' errors in proportion.", "The formation energy is relative to fcc Ag, antiferromagnetic bcc Cr, ω-Ti (lower in r²SCAN than its usual form) and orthorhombic S₈.", "Our list of phases has no other structure of this formula, so none was compared.", "Its gap is called direct or indirect in the zone of the magnetic cell, which is twice as large as the crystal's primitive cell and folds its bands.", "r²SCAN can choose the wrong magnetic order, or give one to a crystal that really has none."], "caution": "Some of these results are doubtful; see the notes after them.", "values": {"formation_energy_eV_per_atom": -0.926, "energy_above_hull_meV_per_atom": 24, "cohesive_energy_eV_per_atom": 4.12, "band_gap_eV": 0.76, "gap_is_direct": true, "least_direct_gap_eV": 0.76, "density_g_per_cm3": 4.59, "volume_Å3_per_atom": 18.43, "magnetic_order": "antiferromagnetic", "kind_of_order_is_decided_in_this_method": true, "net_moment_μB_per_formula_unit": 0.0, "dimensions_of_bonding": 3, "is_polar": false, "nearest_neighbours_Å": {"Cr–S": 2.43, "Ti–S": 2.43, "Ag–S": 2.73}, "neighbours": {"Ag": "6 S at 2.73 Å [AgS₆ octahedron, angles 79 to 101°]", "Cr": "6 S at 2.43 Å [CrS₆ octahedron]", "Ti": "6 S at 2.43 Å [TiS₆ octahedron]", "S": "2 Cr at 2.43 Å, 1 Ti at 2.43 Å and 2 Ag at 2.73 Å"}, "shortest_distances_of_other_pairs_Å": {"Ag–Cr": 3.21, "Ag–Ag": 3.49, "Cr–Cr": 3.49, "Cr–Ti": 3.49}, "lowest_mixture_of_other_formulas": [{"formula": "AgCrS2", "space_group": "R-3m", "share_of_atoms": 0.727, "formation_energy_eV_per_atom": -0.744, "structure_is_by_analogy": true}, {"formula": "TiS2", "space_group": "P-3m1", "share_of_atoms": 0.273, "formation_energy_eV_per_atom": -1.498, "structure_is_from": "the Materials Project"}], "energy_above_that_mixture_meV_per_atom": 24}, "structure": {"cell": {"a": 6.037, "c": 6.423}, "sites": [["Ag", "2c", "1/3", "2/3", 0], ["Cr", "2d", "1/3", "2/3", 0.5], ["Ti", "1b", 0, 0, 0.5], ["S", "6k", 0.3338, 0, 0.2886]], "relaxed_in": "r²SCAN", "before_relaxation": {"source": "a calculated one from the Alexandria database", "space_group": "C2/m", "cell": {"a": 5.627, "b": 9.956, "c": 7.716, "beta": 106.5}, "sites": [["Ag", "4g", 0, 0.1829, 0], ["Cr", "4h", 0, 0.3694, 0.5], ["Ti", "2c", 0, 0, 0.5], ["S", "4i", 0.4217, 0, 0.7107], ["S", "8j", 0.1034, 0.1798, 0.3236]]}}, "notes_on_the_results": {"notes": ["DFT reaches this structure both by itself and after a learned potential has taken the relaxation's first steps. No distortion of lower symmetry was looked for, except any that an order of spins or orbitals brings, so the crystal may be unstable against one.", "The crystal's relaxation began in space group C2/m with 11 atoms in the primitive cell, and ended within 0.03 Å of the higher symmetry of space group P-31m.", "Through its 6 S, Ag shares faces with 2 Cr, edges with 3 Ag, and corners with 6 Cr and 6 Ti. Through its 6 S, Cr shares faces with 2 Ag, edges with 3 Cr and 3 Ti, and corners with 6 Ag. Through its 6 S, Ti shares edges with 6 Cr, and corners with 12 Ag.", "The AgCrS₂ in the mixture lies 14 meV per atom below a measured form, which is in space group R3m (COD 1534298).", "Without a U, the gap in r²SCAN of a compound with moments on an open d shell can be several times too narrow."]}, "run_times": {"relaxation_and_ground_state": ["The learned potential PET-OMat, first guess at the structure, which DFT may not use (11 atoms): 10 s on 4 vCPUs (AMD EPYC).", "r²SCAN single point, 7 runs (11 atoms): from 9 s (90 k-points, light settings) to 23 s (90 k-points, spin-polarised, light settings) on 4 vCPUs, summing to 2.0 min.", "r²SCAN single point, 18 runs (spin-polarised): from 9 s (11 atoms, 192 k-points, light settings) to 53 s (44 atoms, 48 k-points, light settings) on 16 vCPUs (AMD EPYC), summing to 4.8 min.", "r²SCAN relaxation, 12 runs (spin-polarised): from 10 s (11 atoms, 40 k-points, 2 steps) to 36 s (22 atoms, 50 k-points, 7 steps) on 16 vCPUs (AMD EPYC), summing to 4.3 min.", "r²SCAN single point with band energies, 2 runs (22 atoms, 96 k-points, spin-polarised): 30 s (bands at 12 k-points) and 57 s (bands at 104 k-points) on 16 vCPUs (AMD EPYC).", "Together these used 3.0 vCPU-hours."]}}